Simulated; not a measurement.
{"formula": "Cu4Sb", "space_group": "I4/m", "property": "relaxed structure and formation energy", "method": {"name": "r²SCAN", "program": "dft", "known_error": "On compounds other than oxides and halides in our tests, it missed measured formation enthalpies by 0.06 eV per atom and volumes by 1.6% on average. Its competing phases and elements may have used any of our builds. Put on one zero, their energies agreed within 0.13 meV per atom in nine of ten, but about one magnetic run in fifty ended in another state."}, "notes": ["A learned potential took the relaxation's first steps, and DFT finished it. No distortion of lower symmetry was looked for, except any that an order of spins or orbitals brings, so the crystal may be unstable against one.", "The values with spin–orbit coupling rest on a further run, with no atom moved. All the others leave it out.", "The hull is built from a list of measured and predicted phases of these elements, in the same method. Most of those were relaxed by a learned potential and then loosely by DFT, which in a few left the potential's cell as it was.", "In our tests the cohesive energies of 22 transition metals missed by 0.4 eV per atom on average, and a compound carries its elements' errors in proportion.", "The states at the Fermi level are averaged over about 0.1 eV.", "The formation energy is relative to fcc Cu and rhombohedral Sb.", "Our list of phases has no other structure of this formula, so none was compared."], "values": {"formation_energy_eV_per_atom": 0.104, "energy_above_hull_meV_per_atom": 104, "cohesive_energy_eV_per_atom": 3.52, "band_gap_eV": 0.0, "states_at_fermi_level_per_eV_per_atom": 0.28, "unenhanced_sommerfeld_coefficient_mJ_per_K2_per_mol_of_atoms": 0.67, "density_g_per_cm3": 9.06, "volume_Å3_per_atom": 13.78, "magnetic_order": "none", "formation_energy_with_spin_orbit_eV_per_atom": 0.107, "band_gap_with_spin_orbit_eV": 0.0, "states_at_fermi_level_with_spin_orbit_per_eV_per_atom": 0.29, "dimensions_of_bonding": 3, "is_polar": false, "nearest_neighbours_Å": {"Cu–Cu": 2.54, "Cu–Sb": 2.68}, "neighbours": {"Cu": "9 Cu at 2.54 to 2.81 Å and 3 Sb (1 at 2.68 and 2 at 2.74 Å) [cuboctahedron]", "Sb": "12 Cu (4 at 2.68 and 8 at 2.74 Å) [cuboctahedron]"}, "shortest_distances_of_other_pairs_Å": {"Sb–Sb": 3.77}, "lowest_mixture_of_other_formulas": [{"formula": "Cu", "share_of_atoms": 0.8}, {"formula": "Sb", "share_of_atoms": 0.2}], "energy_above_that_mixture_meV_per_atom": 104}, "structure": {"cell": {"a": 6.043, "c": 3.774}, "sites": [["Cu", "8h", 0.1864, 0.4029, 0], ["Sb", "2a", 0, 0, 0]], "relaxed_in": "r²SCAN", "before_relaxation": {"source": "a calculated one from the Alexandria database", "space_group": "I4/m", "cell": {"a": 6.116, "c": 3.822}, "sites": [["Cu", "8h", 0.1871, 0.4036, 0], ["Sb", "2a", 0, 0, 0]]}}, "notes_on_the_results": {"notes": ["No lower state came from starting with parallel spins."]}, "run_times": {"relaxation_and_ground_state": ["The learned potential PET-MAD, first guess at the structure, which DFT may not use (5 atoms): 15 s on 4 vCPUs (Intel Xeon).", "r²SCAN single point, 5 runs (5 atoms): from 5 s (500 k-points, light settings) to 12 s (1,296 k-points) on 4 vCPUs (Intel Xeon), summing to 44 s.", "r²SCAN relaxation (5 atoms, 648 k-points, 5 steps): 15 s on 4 vCPUs (Intel Xeon).", "r²SCAN single point with band energies (5 atoms, 768 k-points, bands at 411 k-points): 20 s on 4 vCPUs (Intel Xeon).", "r²SCAN single point with density of states (5 atoms, 360 k-points, 2,880-point k-mesh for the density of states): 30 s on 4 vCPUs (Intel Xeon).", "r²SCAN+SOC single point with density of states (5 atoms, 360 k-points, 2,880-point k-mesh for the density of states): 17 s on 16 vCPUs (AMD EPYC).", "Together these used 13 vCPU-minutes."]}}